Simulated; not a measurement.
{"formula": "In2TeSe2", "space_group": "I4_1md", "property": "spin–orbit splittings at the band edges", "method": {"name": "r²SCAN with spin–orbit coupling", "program": "dft", "known_error": "In our tests on 11 semiconductors with no atom heavier than tellurium, r²SCAN's split-off energies were typically 5% under the measured ones (in Carrier and Wei, arXiv:cond-mat/0403409), while its gaps are usually too narrow, and its spin splittings have had only one test against measurement (Sakano et al., arXiv:1205.3005)."}, "notes": ["The bands, and so the gap, were made self-consistent with spin–orbit coupling, with no atom moved.", "Coordinates of k are in the reciprocal axes of the conventional cell.", "The remaining notes are on the crystal's structure and ground state.", "The gap in r²SCAN+rVV10 is typically 20 to 30% too narrow, by our tests.", "With spin–orbit coupling a gap in r²SCAN+rVV10 is usually too narrow, so it needn't be nearer the real one than the gap without."], "caution": "Some of these results are doubtful; see the notes after them.", "structure": {"cell": {"a": 7.698, "c": 11.449}, "sites": [["In", "8b", 0, 0.23, 0], ["Te", "4a", 0, 0, 0.5946], ["Se", "8b", 0, 0.2457, 0.2263]], "relaxed_in": "r²SCAN+rVV10", "starting_structure": "a calculated one, made by putting other elements into a structure from the Materials Project or the Crystallography Open Database and relaxing it with the learned potential PET-OMat"}, "values": {"r²SCAN_gap_without_the_coupling_eV": 1.81, "r²SCAN_gap_with_the_coupling_eV": 1.65, "valence_top_at": "near k = (0.01, 0, 0)", "conduction_bottom_at": "near k = (0.01, 0, 0)", "valence_spin_splitting_meV": 0, "valence_spin_splitting_coefficient_α_eV_Å": "under 0.05", "conduction_spin_splitting_meV": 5, "conduction_spin_splitting_coefficient_α_eV_Å": 0.32}, "ground_state": {"method": "r²SCAN+rVV10", "program": "dft", "energy_above_hull_meV_per_atom": 7, "magnetic_order": "none"}, "notes_on_the_results": {"notes": ["Without the coupling, the valence edge at Γ has three levels within 526 meV. With it, the second pair of levels there lies 189 meV lower than the first, and the third 791 meV lower. The closest fit to one threefold level has a split-off energy of 484 meV. That doesn't count as a value, since levels so far apart may be unrelated, and fit by chance.", "Without the coupling, the conduction edge isn't a threefold level that lies clear of the other bands, so it gets no split-off energy.", "Spins at the valence edge: the band's two branches lie within 1 meV of each other. Near Γ they have no splitting that is linear in k, or one with a coefficient under 0.05 eV Å.", "Spins at the conduction edge: the band's two branches lie 5.5 meV apart. The edge lies 0.008 Å⁻¹ from Γ, where time reversal makes them meet, and 1.3 meV lower than the band there. Near Γ they part by 2αk, with a linear coefficient α of 0.32 eV Å across [0 0 1] and next to nothing along it. The spins circle round the point at right angles to k, in Rashba's pattern. Their component along any one axis makes up at most 50% of their squared length, with each direction of k weighted by its splitting squared."]}, "run_times": {"this_property": ["r²SCAN single point, 2 runs (10 atoms): 5 s (3×3×3 k-mesh) and 9 s (5×5×5 k-mesh) on 4 vCPUs (AMD EPYC).", "r²SCAN single point with band energies, 2 runs (10 atoms, 3×3×3 k-mesh): 6 s (bands at 3 k-points) and 19 s (bands at 42 k-points) on 4 vCPUs (AMD EPYC).", "r²SCAN+SOC single point with band energies (10 atoms, 3×3×3 k-mesh, with a search for the band edges): 3.2 min on 16 vCPUs (AMD EPYC).", "Together these used 53 vCPU-minutes."]}}